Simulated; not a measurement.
{"formula": "KPrPdO3", "space_group": "C2/m", "property": "Seebeck coefficient against doping and temperature", "of": {"carriers": "electrons"}, "method": {"name": "Boltzmann equation at a constant relaxation time, on HSE06's bands without spin–orbit coupling, as our own script fitted them to its levels and r²SCAN's", "program": "Our DFT code and BoltzTraP2 26.3.1", "known_error": "In our tests on 16 doped crystals with gaps under 1 eV in r²SCAN, it missed 66 measured coefficients by 20 μV/K in the median, and nine in ten by under 70. Those tests were with spin–orbit coupling."}, "notes": ["BoltzTraP2 interpolated the bands from 640 k-points that symmetry leaves distinct, and misses further points near the edges by about 1 meV.", "Each mass is that of one parabolic band with as many electrons and the same conductivity or Seebeck coefficient.", "While one sign of carrier conducts, the coefficient depends on how the relaxation time changes with energy, and not on its length. The second set of values has scattering in proportion to the density of states, which in doped crystals missed measurements by more, nearly always falling short, and sometimes had the wrong sign.", "The highest power factor is sought among the dopings of 10¹⁷ to 10²¹ per cm³ that give the coefficient the carriers' own sign, and leave the Fermi level within 0.5 eV of the gap.", "Doping only moves the Fermi level in the static crystal's bands, which is crude at 10²¹ per cm³. Phonon drag and polarons are left out, and whether the crystal can be so doped or so heated isn't calculated.", "The remaining notes are on the crystal's structure and ground state.", "Pr is calculated as trivalent, with its 4f electrons held in the core, so their moment and levels are left out. Its PAW file is pslibrary's, regenerated with an added f projector that was set by agreement with VASP.", "Pr's filled 4f level can really lie above the anions' bands, and narrow the gap greatly."], "caution": "Some of these results are doubtful; see the notes after them.", "structure": {"cell": {"a": 13.348, "b": 3.966, "c": 7.435, "beta": 105.3}, "sites": [["K", "4i", 0.1425, 0, 0.0652], ["Pr", "4i", 0.1495, 0, 0.5806], ["Pd", "4i", 0.4939, 0, 0.7279], ["O", "4i", 0.0064, 0, 0.3028], ["O", "4i", 0.3332, 0, 0.6359], ["O", "4i", 0.3484, 0, 0.2157]], "relaxed_in": "r²SCAN", "starting_structure": "a measured one from the Crystallography Open Database"}, "values": {"net_doping_per_cm3": [1e+18, 1e+19, 1e+20, 1e+21], "seebeck_coefficient_microvolt_per_K": {"300 K": [-613, -415, -221, -45], "600 K": [-676, -478, -280, -90], "900 K": [-711, -512, -314, -120]}, "seebeck_coefficient_with_scattering_by_density_of_states_microvolt_per_K": {"300 K": [-575, -380, -204, -28], "600 K": [-665, -467, -271, -72], "900 K": [-701, -503, -305, -112]}, "seebeck_coefficient_by_axis_microvolt_per_K": {"best conducting": {"300 K": [-614, -417, -223, -44], "600 K": [-677, -479, -280, -90], "900 K": [-711, -513, -314, -120]}, "second": {"300 K": [-549, -351, -154, -82], "600 K": [-620, -422, -226, -92], "900 K": [-668, -470, -274, -99]}, "third": {"300 K": [-523, -324, -130, -112], "600 K": [-621, -424, -234, -120], "900 K": [-685, -487, -294, -120]}}, "conductivity_over_relaxation_time_1e18_per_ohm_m_s": {"300 K": [0.052, 0.52, 5.2, 48], "600 K": [0.05, 0.5, 5.0, 47], "900 K": [0.048, 0.48, 4.8, 46]}, "conductivity_over_relaxation_time_by_axis_1e18_per_ohm_m_s": {"best conducting": {"300 K": [0.15, 1.5, 15, 140], "600 K": [0.15, 1.5, 15, 140], "900 K": [0.14, 1.4, 14, 140]}, "second": {"300 K": [0.003, 0.029, 0.25, 0.81], "600 K": [0.0017, 0.017, 0.16, 0.99], "900 K": [0.0013, 0.013, 0.12, 0.95]}, "third": {"300 K": [0.00088, 0.0086, 0.065, 0.24], "600 K": [0.00045, 0.0045, 0.04, 0.31], "900 K": [0.00036, 0.0036, 0.035, 0.31]}}, "fermi_level_above_the_conduction_band_bottom_eV": {"300 K": [-0.12, -0.06, 0.01, 0.16], "600 K": [-0.29, -0.17, -0.04, 0.15], "900 K": [-0.47, -0.29, -0.11, 0.14]}, "conductivity_mass_in_electron_masses": {"300 K": [0.54, 0.54, 0.54, 0.58], "600 K": [0.56, 0.56, 0.56, 0.6], "900 K": [0.58, 0.58, 0.59, 0.62]}, "seebeck_mass_in_electron_masses": {"300 K": [2.5, 2.5, 2.5, 1.5], "600 K": [2.1, 2.1, 2.0, 1.6], "900 K": [1.8, 1.8, 1.8, 1.5]}, "highest_power_factor_over_relaxation_time_1e10_W_per_m_K2_s": {"300 K": 28, "600 K": 51, "900 K": 73}, "doping_at_that_power_factor_per_cm3": {"300 K": 2e+20, "600 K": 4e+20, "900 K": 5e+20}, "seebeck_coefficient_at_that_power_factor_microvolt_per_K": {"300 K": -162, "600 K": -172, "900 K": -173}, "gap_of_these_bands_eV": 2.33}, "ground_state": {"method": "r²SCAN", "program": "our DFT code", "energy_above_hull_meV_per_atom": 0, "magnetic_order_without_4f_moments": "none"}, "notes_on_the_results": {"notes": ["The bands are r²SCAN's, corrected by a fit to HSE06's own levels at 81 k-points. Near the edges the fit misses a point that is left out of it by about 7 meV, on average.", "The bands have a gap of 2.33 eV, against a gap of 0.83 eV in r²SCAN. The 4f electrons of Pr are held in the core. That leaves out their moments, which would scatter the carriers, and their levels, which may lie in the gap and trap them.", "Within 0.3 eV of their bottom, the conduction bands have minima at the zone-boundary point k = (1, 0, 0) (one valley) and at the zone-boundary point k = (1, 0, −0.5) (one valley, 0.15 eV higher). Here k is in the reciprocal axes of the conventional cell. Valleys with a barrier of under 15 meV between them count as one.", "These bands leave out spin–orbit coupling, which our DFT code can't give with the PAW files that we made to hold 4f in the core. It would change the coefficient wherever it splits or moves a band's edge. In VASP's r²SCAN, the bands have a gap of 0.82 eV with it, and a gap of 0.82 eV without.", "The values without an axis are for grains of all orientations side by side. In so low a symmetry the axes are the conductivity's principal ones, which are found anew at each doping and temperature. It can conduct under 5% as well along the second and along the third as it does at best, so the coefficient there is of little use.", "The remaining notes are on the crystal's structure and ground state.", "In our tests on compounds of Rh, Ir, Pd, Pt or Au with oxygen or a halogen, so narrow a gap in r²SCAN was typically 45 to 65% narrower than HSE06's, which may itself be too wide."]}, "run_times": {"this_property": ["Our DFT code, r²SCAN single point with band energies, 6 runs (12 atoms, 120 k-points): from 5 s (bands at 128 k-points) to 42 s (bands at 127 k-points) on 16 vCPUs, summing to 97 s.", "Our DFT code, r²SCAN single point with band energies, 4 runs (12 atoms, 120 k-points): from 12 s (bands at 30 k-points) to 15 s (bands at 33 k-points) on 4 vCPUs, summing to 54 s.", "Gaussian-process model of a hybrid's correction to the bands, 4 runs: 3 to 4 s each on 4 vCPUs, summing to 14 s.", "Our DFT code, HSE06 single point with band energies, 3 runs (12 atoms, 36 k-points, light settings): from 92 s (bands at 20 k-points) to 2.1 min (bands at 28 k-points) on 16 vCPUs (AMD EPYC), summing to 5.3 min.", "BoltzTraP2, band interpolation and Boltzmann transport (12 atoms, 9 bands, 640 irreducible k-points): 25 s on 4 vCPUs (Intel Xeon).", "BoltzTraP2, band interpolation and search for valleys (12 atoms, 9 bands, 640 irreducible k-points): 23 s on 4 vCPUs (Intel Xeon).", "Together these used 2.0 vCPU-hours."]}}